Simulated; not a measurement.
{"formula": "SrCo2AsN", "space_group": "Cmcm", "property": "magnetic moments under pressure", "method": {"name": "r²SCAN, from cells of slightly less and more volume with the shape and atoms relaxed, at 0 K", "program": "dft", "known_error": "In our tests of r²SCAN on three strongly magnetic metals, the net moment's fall with pressure was within 12% of the measured one in two of them, but three times too small in YFe₂, and in 29 crystals whose d ln m/d ln V was 1 or more, another meta-GGA found no magnetic order in half, and typically differed by a factor of two in the rest."}, "notes": ["The remaining notes are on the crystal's structure and ground state.", "r²SCAN can give a metal moments that are too large, or that the real one lacks, and can choose the wrong order.", "r²SCAN puts the magnetic metals Cr, Fe and Co too low in energy beside many of their compounds, so this crystal's energy above the hull may be too high."], "values": {"log_moment_slope_with_log_volume": 1.68, "hydrostatic_bulk_modulus_GPa": 93.4}, "structure": {"cell": {"a": 3.875, "b": 11.039, "c": 6.92}, "sites": [["Sr", "4c", 0, 0.4526, 0.25], ["Co", "8f", 0, 0.1582, 0.0539], ["As", "4c", 0, 0.7298, 0.25], ["N", "4a", 0, 0, 0]], "relaxed_in": "r²SCAN", "starting_structure": "a calculated one from the Alexandria database"}, "ground_state": {"method": "r²SCAN", "program": "dft", "energy_above_hull_meV_per_atom": 36, "magnetic_order": "antiferromagnetic"}, "notes_on_the_results": {"notes": ["With 2% less and more volume (steps of 0.02 in ln V), and the shape and atoms relaxed, in the same magnetic order, the pressure changes by +1.98 and −1.76 GPa, which is a bulk modulus of 93.4 GPa. Each 1% of volume changes a by 0.32%, b by 0.37% and c by 0.31%.", "The integral of the spin density's size, which is 0.71 μB per atom, changes by −3.36% when squeezed and by +3.35% when stretched, so d ln m/d ln V is 1.68."]}, "run_times": {"this_property": ["r²SCAN relaxation in a fixed cell, 6 runs (20 atoms, 324 k-points, spin-polarised): from 28 s (2 steps) to 97 s (3 steps) on 16 vCPUs, summing to 6.1 min."]}}